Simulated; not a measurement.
{"formula": "FeAu2F8", "space_group": "P2_1/c", "property": "magnetic ground state among collinear orders", "method": {"name": "r²SCAN+U (U = 2.5 eV on Fe)", "program": "dft", "known_error": "On oxides and halides with a U in our tests, it told rightly whether a magnet has a net moment or is an antiferromagnet in 158 of 184, missed measured ordered moments by 0.3 μB on average, and gave an order to 10 of 11 that really have none. Its competing phases and elements may have used any of our builds. Put on one zero, their energies agreed within 0.13 meV per atom in nine of ten, but about one magnetic run in fifty ended in another state."}, "notes": ["The moments are spins alone, and a site's is that within a sphere whose radius is about 0.4 of its atom's shortest bond.", "A label such as F1 counts that element's sites, in the structure's order.", "The values with spin–orbit coupling rest on a further run, with no atom moved and the spins started along c. All the others leave it out."], "caution": "Some of these results are doubtful; see the notes after them.", "values": {"magnetic_order": "ferromagnetic", "kind_of_order_is_decided_in_this_method": true, "net_moment_μB_per_formula_unit": 4.0, "magnetisation_T": 0.3, "site_moments_μB": {"Fe": 4.0, "Au": -0.22, "F1": 0.04, "F2": 0.05, "F3": 0.04, "F4": -0.05}, "spin_polarisation_at_fermi_level_percent": -100, "whole_band_gap_of_the_insulating_spin_eV": 1.85, "with_spin_orbit": {"sizes_of_spin_moments_μB": {"Fe": 3.99, "Au": 0.21}, "net_spin_moment_μB_per_formula_unit": 4.02}, "without_it_on_the_same_k_points": {"sizes_of_spin_moments_μB": {"Fe": 4.0, "Au": 0.22}, "net_spin_moment_μB_per_formula_unit": 4.0}, "list_of_orders": [{"order": "parallel spins", "energy_meV_per_magnetic_atom": 0}, {"order": "spins opposed in none of the Fe–Fe pairs at 5.47 Å, all at 5.57 Å and all at 6.07 Å", "energy_meV_per_magnetic_atom": 42}, {"order": "spins opposed in all of the Fe–Fe pairs at 5.47 Å, none at 5.57 Å and half at 6.07 Å", "energy_meV_per_magnetic_atom": 53}, {"order": "spins opposed in all of the Fe–Fe pairs at 5.47 Å, all at 5.57 Å and half at 6.07 Å", "energy_meV_per_magnetic_atom": 81}]}, "structure": {"cell": {"a": 5.565, "b": 5.472, "c": 10.84, "beta": 107.72}, "sites": [["Fe", "2a", 0, 0, 0], ["Au", "4e", 0.3737, 0.2113, 0.3308], ["F", "4e", 0.0729, 0.1066, 0.1795], ["F", "4e", 0.1614, 0.2124, 0.4534], ["F", "4e", 0.3144, 0.6793, 0.5259], ["F", "4e", 0.4228, 0.7072, 0.2864]], "relaxed_in": "r²SCAN+U (U = 2.5 eV on Fe)", "starting_structure": "a guess, made by putting other elements into another crystal's structure, and relaxing or resizing it with learned potentials"}, "ground_state": {"method": "r²SCAN+U", "program": "dft", "energy_above_hull_meV_per_atom": 79}, "notes_on_the_results": {"notes": ["By their coarse meshes of k-points, the list's energies can be several meV off.", "The polarisation is averaged over about 0.1 eV, and is negative since it favours the minority spin.", "The pairs that F bridges at over 140° are Au–F–Fe at 3.76 Å (141°), all opposed.", "This is the lowest state found from 12 collinear starts. The list's distances and energies, per Fe, are from rougher runs with fewer k-points, on the structure relaxed from parallel spins. With the full k-points, and relaxed only where that promised a gain, the best other state lies 40 meV per Fe higher. The list leaves out further states, from +99 up.", "The electrons with a U may settle in several states, and this is the lowest that a search found in this cell.", "The ground state's Fermi level lies about 0.4 eV above a gap of about 1.0 eV, with 2 electrons between them for every 22 atoms. It is a half-metal, with its gap in the majority spin.", "The crystal comes out as a metal with its U, which suits insulators: a U favours moments, and an order of charges or orbitals that would open a gap can be missed."]}}